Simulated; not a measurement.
{"formula": "Y6GaSe3S2", "space_group": "C2/m", "property": "orbital make-up of the electronic states", "method": {"name": "r²SCAN, with Löwdin's projections of the states", "program": "our DFT code", "known_error": "In our tests on 61 crystals, our DFT code and VASP agreed within 0.05 eV on a centre and 1 point on a share nine times in ten, but another choice of orbitals often changes a share by 10 to 60% of itself, and typically moves a centre by 0.1 eV, or by 0.3 for an early metal's d and 0.7 for a metal's p."}, "notes": ["Our DFT code projects the states on free atoms' orbitals, made orthogonal by Löwdin's method, and our own script averages over energy, so counts and shares are approximate.", "A shell's centre is the mean energy of the middle 80% of its filled states, over all its element's atoms, and its marks are the means around their 10% and 90% points. Its count includes its share of the bonds, so a formally empty shell has one too.", "Energies are from the Fermi level, and states are counted down to −17 eV. A shell may have gaps between its marks, so its centre is a mean and needn't be a level. Weight in a distant band can pull a mark far out, and the centre too.", "Densities of states are of both spins, and are converged to about 5%, except beside narrow peaks and in dips. Those at the Fermi level are averaged over about 0.1 eV, so beside a steep edge they take in its tail.", "The rest of the states lies in shells that aren't named, such as most elements' outer s, or in no orbital, as between the atoms. Most metals' empty p shells aren't projected on, so their neighbours' counts and shares take in part of that weight.", "The d shell of Y is wide enough to take in part of the neighbours' states, so its weight in the filled states and at the Fermi level can be too high.", "These states are calculated without spin–orbit coupling, which would split Se 4p."], "values": {"filled_shells": {"Y 4d": {"electrons_per_atom": 2.1, "centre_eV": null, "lower_mark_eV": null, "upper_mark_eV": -0.5}, "Ga 4s": {"electrons_per_atom": 1.2, "centre_eV": -6.41, "lower_mark_eV": -7.0, "upper_mark_eV": -4.9}, "Ga 4p": {"electrons_per_atom": 2.6, "centre_eV": -1.47, "lower_mark_eV": -3.6, "upper_mark_eV": -0.9}, "Se 4p": {"electrons_per_atom": 4.6, "centre_eV": -4.86, "lower_mark_eV": -6.0, "upper_mark_eV": -4.0}, "S 3p": {"electrons_per_atom": 4.7, "centre_eV": -5.37, "lower_mark_eV": -6.2, "upper_mark_eV": -4.4}}, "states_at_the_fermi_level_per_eV_per_atom": 0.35, "mean_states_per_eV_per_atom_in_ranges_from_the_fermi_level": {"−1.5 to 0 eV": 0.35, "−0.3 to 0 eV": 0.33, "0 to 0.3 eV": 0.38, "0 to 1.5 eV": 0.52}, "shares_at_the_fermi_level_percent": {"Y 4d": 81, "Se 4p": 6, "Ga 4p": 5, "S 3p": 2, "the rest": 6}, "states_at_the_fermi_level_per_eV_per_atom_of_its_element": {"Y 4d": 0.57, "Ga 4s": 0.004, "Ga 4p": 0.21, "Se 4p": 0.08, "S 3p": 0.05}}, "structure": {"cell": {"a": 6.973, "b": 12.08, "c": 7.075, "beta": 109.16}, "sites": [["Y", "4i", 0.2539, 0, 0.7667], ["Y", "8j", 0.2436, 0.1658, 0.2335], ["Ga", "2a", 0, 0, 0], ["Se", "2d", 0, 0.5, 0.5], ["Se", "4h", 0, 0.1678, 0.5], ["S", "4g", 0, 0.3335, 0]], "relaxed_in": "r²SCAN", "starting_structure": "a calculated one from the Alexandria database"}, "ground_state": {"method": "r²SCAN", "program": "our DFT code", "energy_above_hull_meV_per_atom": 1, "magnetic_order": "none"}, "notes_on_the_results": {"notes": ["Part of Y 4d lies far down, among the s bands, which pull its lower mark down to −10.0 eV, and can pull its centre too, which comes out at −3.52 eV, so neither is given as a value.", "Within 1.5 eV of the Fermi level the density of states, per eV and atom and averaged over about 0.1 eV, is highest (0.91) at −1.45 eV. It stays above half of that from −1.78 to −1.23 eV, which reaches beyond those 1.5 eV. Within 1.5 eV of the Fermi level it is lowest (0.17) at −0.80 eV."]}, "run_times": {"this_property": ["Our DFT code, r²SCAN single point with density of states (12 atoms, 6×6×6 k-mesh, 1,440-point k-mesh for the density of states): 58 s on 16 vCPUs (AMD EPYC)."]}}